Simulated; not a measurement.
{"formula": "Sr2Ni(PO4)2", "space_group": "P2_1/c", "property": "surface energy and band edges", "of": {"face": "(1 0 -1)", "terminations": ["Ni, with Sr at 0.10 Å beneath it as cut", "Sr, with O at 0.14 Å beneath it as cut"]}, "method": {"name": "r²SCAN+U (U = 2.4 eV on Ni) on a slab", "program": "dft"}, "notes": ["The cut breaks 10.2 Sr–O (2.50 to 2.78 Å) and 5.1 Ni–O (2.01 to 2.23 Å) bonds per nm², for the two new faces together.", "The slab's two sides differ, so its energy and stress are their means, and any pair of numbers is in the order of the terminations.", "With a U, the d or f electrons at a face may have several states, and no other was sought.", "The slab is bare and stoichiometric. A learned potential (PET-OMat) chose its cut.", "The remaining notes are on the crystal's structure and ground state.", "In our tests on oxides of divalent Mn or Ni, the gap in r²SCAN with a U was mostly too narrow, by up to 1.8 eV.", "r²SCAN+U can choose the wrong magnetic order, or give one to a crystal that really has none."], "caution": "Some of these results are doubtful; see the notes after them.", "values": {"mean_surface_energy_J_per_m2": null, "ionisation_energy_eV": null, "electron_affinity_eV": null}, "structure": {"cell": {"a": 11.69, "b": 9.978, "c": 9.029, "beta": 97.47}, "sites": [["Sr", "4e", 0.153, 0.1495, 0.6662], ["Sr", "4e", 0.189, 0.727, 0.3382], ["Sr", "4e", 0.494, 0.6155, 0.6957], ["Ni", "2a", 0, 0, 0], ["Ni", "4e", 0.3244, 0.1094, 0.3739], ["P", "4e", 0.043, 0.0678, 0.2889], ["P", "4e", 0.2873, 0.0739, 0.9911], ["P", "4e", 0.374, 0.6011, 0.0625], ["O", "4e", 0.0215, 0.1558, 0.1428], ["O", "4e", 0.0562, 0.5767, 0.7298], ["O", "4e", 0.0633, 0.5824, 0.1308], ["O", "4e", 0.1515, 0.1172, 0.3873], ["O", "4e", 0.1651, 0.0203, 0.9343], ["O", "4e", 0.2948, 0.7073, 0.1155], ["O", "4e", 0.296, 0.1296, 0.1494], ["O", "4e", 0.3152, 0.1882, 0.8846], ["O", "4e", 0.3441, 0.045, 0.6025], ["O", "4e", 0.3572, 0.6019, 0.8883], ["O", "4e", 0.3737, 0.5384, 0.4701], ["O", "4e", 0.4985, 0.6321, 0.1322]], "relaxed_in": "r²SCAN+U (U = 2.4 eV on Ni)", "starting_structure": "a measured one from the Crystallography Open Database", "slab": {"atoms": 234, "thickness_A": 22.7, "surface_cell": {"a": 9.98, "b": 13.81, "gamma": 90.0}}}, "ground_state": {"method": "r²SCAN+U", "program": "dft", "energy_above_hull_meV_per_atom": 0, "magnetic_order": "ferrimagnetic", "kind_of_order_is_decided_in_this_method": false}, "notes_on_the_results": {"notes": ["As cut, the slab has an electric field inside, from a polar cut or from charge that passes between its sides, and it wasn't relaxed. Another termination of this face needn't have one. Such a field tilts a slab's levels, and makes its energy depend on its thickness. So its figures are unreliable, and none is given as a value.", "The remaining notes are on the crystal's structure and ground state.", "The magnetic order is undecided, since the lowest states are too close to rank with confidence.", "The gap depends on the order: in r²SCAN+U and on the same k-points, another state, with opposed spins and no net moment, has a gap that is 0.06 eV wider."], "on_the_method": {"known_error": "None applies, since it gives no value."}}, "run_times": {"this_property": ["The learned potential PET-OMat, first guess at the structure, which DFT may not use (78 atoms): 17 s on 4 vCPUs (AMD EPYC).", "The learned potential PET-OMat, screening and relaxations of candidate slabs, 5 runs: from 12 s (at most 96 atoms) to 26 min (at most 200 atoms, 9 faces) on 16 vCPUs, summing to 44 min.", "r²SCAN+U relaxation in a fixed cell, 8 runs (4 k-points, spin-polarised, cell with vacuum): from 73 s (78 atoms, 5 steps) to 30 min (234 atoms, 10 steps) on 16 vCPUs (Intel Xeon), summing to 79 min.", "r²SCAN+U single point, 17 runs (spin-polarised): from 56 s (78 atoms, 3×3×3 k-mesh) to 28 min (234 atoms, 6 k-points, cell with vacuum) on 16 vCPUs (Intel Xeon), summing to 1.8 h.", "r²SCAN+U single point (234 atoms, 24 k-points, spin-polarised, cell with vacuum): 46 min on 32 vCPUs (Intel Xeon).", "r²SCAN+U single point with band energies, 6 runs (spin-polarised): from 23 s (78 atoms, 6 k-points, bands at 1 k-point) to 27 min (234 atoms, 6 k-points, bands at 12 k-points, cell with vacuum) on 16 vCPUs (Intel Xeon), summing to 70 min.", "HSE06 single point with band energies (78 atoms, 4 k-points, bands at 1 k-point, spin-polarised): 1.8 min on 32 vCPUs (Intel Xeon).", "HSE06 single point, 3 runs (4 k-points, spin-polarised, cell with vacuum): from 9.8 min (78 atoms) to 23 min (156 atoms) on 16 vCPUs (Intel Xeon), summing to 54 min.", "Together these used 121 vCPU-hours.", "These runs were for 5 cuts of its faces together."]}}